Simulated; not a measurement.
{"formula": "MnFe2Ni9", "space_group": "P4/mmm", "property": "electric field gradients and quadrupole couplings", "method": {"name": "r²SCAN", "program": "our DFT code", "known_error": "In our tests on 74 crystals, none a known magnet or with a U, 83 quadrupole couplings lay typically 10% from the measured ones, but small ones can be far off, and in four salts with nearly degenerate d orbitals Fe's Mössbauer splittings were mostly 1.6 to 3 times too large."}, "notes": ["The gradients are for atoms at rest. Vzz is the tensor's principal value of largest size. A coupling is the size of eQVzz/h, for the isotope's tabulated quadrupole moment Q (Stone, IAEA, INDC(NDS)-0833, 2021). A site's number counts its element's sites in the structure's order.", "The gradient at Ni1, Ni2, Ni3 and Ni4 is less sure than the known error says. In our repeats of gradients over 0.3 × 10²¹ V/m² that passed our other checks, our DFT code's and VASP's sizes differed by over a quarter at 17 of 48 sites of Ni and 12 of 44 of Ir, against 4% of all others.", "The gradients are those of the magnetic state, whose order, uneven filling of the orbitals or slight distortion can give a site a gradient or an asymmetry that the structure's symmetry forbids. Where it makes a site's atoms differ, the largest is given. An NQR line leaves out the hyperfine field of that order, which would split it.", "The remaining notes are on the crystal's structure and ground state.", "r²SCAN can give a metal moments that are too large, or that the real one lacks, and can choose the wrong order."], "caution": "Some of these results are doubtful; see the notes after them.", "structure": {"cell": {"a": 3.526, "c": 10.581}, "sites": [["Mn", "1a", 0, 0, 0], ["Fe", "2g", 0, 0, 0.3334], ["Ni", "1c", 0.5, 0.5, 0], ["Ni", "2e", 0, 0.5, 0.5], ["Ni", "2h", 0.5, 0.5, 0.3353], ["Ni", "4i", 0, 0.5, 0.1707]], "relaxed_in": "r²SCAN", "starting_structure": "a calculated one from the Alexandria database"}, "values": {"sites": {"Mn": {"Vzz_1e21_V_per_m2": 0.11, "asymmetry": 0.0, "Vzz_axis": "along c", "isotope": "55Mn", "quadrupole_coupling_size_MHz": 0.842, "highest_NQR_line_MHz": 0.253}, "Fe": {"Vzz_1e21_V_per_m2": -0.02}, "Ni1": {"Vzz_1e21_V_per_m2": 2.03, "asymmetry": 0.0, "isotope": "61Ni", "quadrupole_coupling_size_MHz": 7.96, "highest_NQR_line_MHz": 3.98}, "Ni2": {"Vzz_1e21_V_per_m2": 1.0, "asymmetry": 0.28, "isotope": "61Ni", "quadrupole_coupling_size_MHz": 3.92, "highest_NQR_line_MHz": 1.98}, "Ni3": {"Vzz_1e21_V_per_m2": 0.96, "asymmetry": 0.0, "isotope": "61Ni", "quadrupole_coupling_size_MHz": 3.77, "highest_NQR_line_MHz": 1.89}, "Ni4": {"Vzz_1e21_V_per_m2": 1.5, "asymmetry": 0.05, "isotope": "61Ni", "quadrupole_coupling_size_MHz": 5.88, "highest_NQR_line_MHz": 2.94}}}, "ground_state": {"method": "r²SCAN", "program": "our DFT code", "energy_above_hull_meV_per_atom": 0, "magnetic_order": "ferromagnetic"}, "notes_on_the_results": {"notes": ["At Mn, a coarser mesh of k-points changes the gradient by 17%.", "By Löwdin's projections, Mn's d orbitals hold 5.71 electrons, and dxy + dx²−y² − (dxz + dyz)/2 − dz² is 0.00, with z along the axis of Vzz. These counts move charge from anions to cations, so they compare only between sites with like neighbours, and to about 0.03 electron. A positive imbalance makes Vzz more positive, but uneven p orbitals, which aren't counted, often outweigh it.", "At Fe, Ni1, Ni2, Ni3 and Ni4, a coarser mesh of k-points may change the gradient by up to a quarter, or by 0.04 × 10²¹ V/m² where it is small.", "At Fe the asymmetry comes out as 0.00. Only Vzz is given as a value, and it shows only that the gradient is near zero, since in a metal so small a one may be mostly the k-mesh's noise."]}, "run_times": {"this_property": ["Our DFT code, r²SCAN single point with electric field gradients, 2 runs (12 atoms, spin-polarised): 48 s (1,352 k-points) and 53 s (726 k-points) on 16 vCPUs (AMD EPYC).", "Our DFT code, r²SCAN single point (12 atoms, 726 k-points, spin-polarised): 51 s on 16 vCPUs (Intel Xeon).", "Together these used 41 vCPU-minutes."]}}